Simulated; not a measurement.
{"formula": "Na2BiCrF8", "space_group": "Cmmm", "property": "electric field gradients and quadrupole couplings", "method": {"name": "r²SCAN+U (U = 1 eV on Cr)", "program": "dft", "known_error": "In our tests on 74 crystals, none a known magnet or with a U, 83 quadrupole couplings lay typically 10% from the measured ones, but small ones can be far off, and in four salts with nearly degenerate d orbitals Fe's Mössbauer splittings were mostly 1.6 to 3 times too large."}, "notes": ["The gradients are for atoms at rest. Vzz is the tensor's principal value of largest size. A coupling is the size of eQVzz/h, for the isotope's tabulated quadrupole moment Q (Stone, IAEA, INDC(NDS)-0833, 2021, and for Bi arXiv:2503.19488). A site's number counts its element's sites in the structure's order. The gradients are calculated with harder PAW data than usual, which can change the gradients at elements other than Bi by about a tenth.", "Spin–orbit coupling is left out, which can move the gradients at and beside Bi. In our tests it moved some heavy elements' by next to nothing, and Bi's in Bi₂Se₃ by over half.", "The gradients are those of the magnetic state, whose order, uneven filling of the orbitals or slight distortion can give a site a gradient or an asymmetry that the structure's symmetry forbids. Where it makes a site's atoms differ, the largest is given. An NQR line leaves out the hyperfine field of that order, which would split it.", "The remaining notes are on the crystal's structure and ground state.", "In our tests on five chlorides and bromides, the gap in r²SCAN with a U was up to 1.5 eV too narrow. We have tested no fluoride, whose gap may be several eV too narrow.", "With spin–orbit coupling a gap in r²SCAN+U is usually too narrow, so it needn't be nearer the real one than the gap without.", "r²SCAN+U can choose the wrong magnetic order, or give one to a crystal that really has none."], "caution": "Some of these results are doubtful; see the notes after them.", "values": {"sites": {"Na": {"Vzz_1e21_V_per_m2": 0.34, "asymmetry": 0.54, "isotope": "23Na", "quadrupole_coupling_size_MHz": 0.844, "highest_NQR_line_MHz": 0.442}, "Bi": {"Vzz_1e21_V_per_m2": 38.7, "asymmetry": 0.92, "Vzz_axis": "along b", "isotope": "209Bi", "quadrupole_coupling_size_MHz": 395, "highest_NQR_line_MHz": 61.0}, "Cr": {"Vzz_1e21_V_per_m2": -6.04, "asymmetry": 0.31, "isotope": "53Cr", "quadrupole_coupling_size_MHz": 21.9, "highest_NQR_line_MHz": 11.1}, "F1": {"Vzz_1e21_V_per_m2": 3.83, "asymmetry": 0.31}, "F2": {"Vzz_1e21_V_per_m2": 9.16, "asymmetry": 0.19}, "F3": {"Vzz_1e21_V_per_m2": -7.29, "asymmetry": 0.96}}}, "structure": {"cell": {"a": 7.08, "b": 7.157, "c": 6.775}, "sites": [["Na", "4k", 0, 0, 0.2703], ["Bi", "2b", 0.5, 0, 0], ["Cr", "2c", 0.5, 0, 0.5], ["F", "4g", 0.1899, 0, 0], ["F", "4h", 0.2339, 0, 0.5], ["F", "8n", 0, 0.3187, 0.2854]], "relaxed_in": "r²SCAN+U (U = 1 eV on Cr)", "starting_structure": "a calculated one from the Alexandria database"}, "ground_state": {"method": "r²SCAN+U", "program": "dft", "energy_above_hull_meV_per_atom": 72, "magnetic_order": "ferromagnetic", "kind_of_order_is_decided_in_this_method": false}, "notes_on_the_results": {"notes": ["By Löwdin's projections, Bi's p orbital along the axis of Vzz holds 0.35 electrons, and the two across it 0.43 each on average. These counts move charge from anions to cations, so they compare only between sites with like neighbours, and to about 0.03 electron. In our tests an imbalance of under 0.2 electron followed the gradient poorly.", "Where the asymmetry is near 1, Vzz's sign and axis say little.", "The remaining notes are on the crystal's structure and ground state.", "The magnetic order is undecided, since the lowest states are too close to rank with confidence.", "The gap depends on the order: in r²SCAN+U and on the same k-points, another state, with opposed spins and no net moment, has a gap that is 0.16 eV wider."]}, "run_times": {"this_property": ["r²SCAN+U single point with electric field gradients (12 atoms, 256 k-points, spin-polarised, 800 eV cutoff): 24 s on 16 vCPUs (Intel Xeon).", "r²SCAN+U single point (12 atoms, 256 k-points, spin-polarised): 30 s on 16 vCPUs (Intel Xeon).", "Together these used 14 vCPU-minutes."]}}